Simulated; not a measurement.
{"material": "amorphous SiO₂/largely crystalline HfO₂ with an oxide layer of 50% Be and 50% P", "family": "dipole layers between amorphous silica and largely crystalline hafnia", "design": {"dopant": "Be", "codopant": "P", "share": 50}, "added_cations_1e14_per_cm2": {"Be": 3.63, "P": 3.63}, "method": "Learned potentials made this structure. NEP89 quenched the two films, and PET-MAD relaxed them, and then, with every mass set to 25 u, melted the middle of the stack at 5000 K, held it at 3200 K for 4.5 ps, cooled it to 1400 K in 9 ps and then to 100 K, and relaxed it. r²SCAN at 500 eV (PAW, Γ point, dipole correction) then relaxed it for up to 12 steps, towards 0.12 eV/Å. Atoms tagged 0 stayed where the potentials put them, and those tagged 2 moved as one body. The undoped stacks' and crystalline oxides' values were calculated beforehand in the DFT code, with the same PAW files. A threshold shift is the vacuum step of a blank, which is the same stack with a layer of HfO₂, less this stack's. In trials with P alone, no chain of bonds joined the silica to the hafnia in 3 of 16 cells. The shift of such a cell is that of two separate faces with the oxide between them, and not of a bonded gate stack.", "check_against_measurements": "This method missed its check: for six elements, differences between mean shifts were 0.32 V off, where 0.25 was allowed and predicting no change gives 0.44. That supports a large change's direction, and not its size. The other quantities are unchecked. No measured shift was compared for Be. No measured shift was compared for P.", "limits": "There is no silicon channel, gate metal or fixed charge, and the layer was put at the interface by hand. The potentials have no explicit long-range electrostatics. PET-MAD's energies favour large dipoles more than r²SCAN's do, so it probably exaggerates differences between layers. The slab's free faces can set its gap. The melt's height is fixed by an assumed volume for each oxide, which the added thickness mostly repeats.", "note": "This is one small glass. Its step scatters from glass to glass by 0.6 to 1.2 V, depending on the layer, so only the mean of many is a prediction. A state's shares are as the DFT code divides it among the atoms, and another division would give other shares.", "zero_of_the_shifts": "The blank only adds HfO₂ to HfO₂, which should shift nothing, yet its vacuum step lies 0.26 ± 0.05 V from that of the stack with no layer, for an unknown cause. So the zero of these shifts is unsure by about that much, and those from the blank were mostly more negative than the measured ones. This layer's mean shift is negative from the blank and positive from the stack with no layer, so the calculation doesn't show which way it moves a threshold.", "threshold_shift_of_all_cells_V": {"mean": -0.254, "standard_error": 0.106, "cells": 126, "mean_from_the_stack_with_no_layer": 0.026}, "r2SCAN": {"vacuum_step_hafnia_less_silica_eV": -1.921, "slab_gap_eV": 3.455, "highest_filled_state_shares": {"O": 0.94, "Si": 0.03, "Hf": 0.0, "P": 0.0, "Be": 0.03}, "lowest_empty_state_shares": {"O": 0.39, "Si": 0.0, "Hf": 0.61, "P": 0.0, "Be": 0.0}, "threshold_shift_V": 0.13, "largest_force_left_eV_per_angstrom": 0.093, "dopants": {"Be": {"effective_coordination_number": 3.39, "oxygen_bond_angstrom": 1.604, "share_of_its_oxygens_on_Si": 0.73, "share_of_its_oxygens_on_Hf": 0.27}, "P": {"effective_coordination_number": 3.96, "oxygen_bond_angstrom": 1.536, "share_of_its_oxygens_on_Si": 0.12, "share_of_its_oxygens_on_Hf": 0.75}}, "Si_O_Si_bridges": 42, "oxygens_on_one_Si": 12, "O_O_bonds": 0}, "structure_from_the_learned_potentials": {"cell_angstrom": [10.5, 10.5, 29.0], "elements": "O O Si O Si O Si O O O O Si O Si O O Si O O O O O O Si O O O O Si O O O Si Si Si O O Si O O Si O Si O O Si Si O O Si O Si Si O Si Si O O O O O O O O O O O Si O O Si Si Hf O O Hf O Hf Hf O O O O O O Hf O Hf O O O O O Hf Hf O Hf Hf O O Hf Hf O O Hf Hf Hf O O Hf O Hf O O O O O O Hf Hf O O O Hf O Hf O O O O O O O O O O O O Hf O O O Hf Hf O P O O Be O O P O Be P O O O Be O O Be P O O O", "tags": "1110001100010010101011111100111101111010010011000101000010111001101101012222221122122222112122221221112112112121112222121212112111211111211211211111111111111111111111", "positions_angstrom": [[6.555, 2.961, 10.62], [3.081, 5.122, 10.403], [0.615, 6.317, 10.834], [10.055, 2.446, 9.002], [4.059, 4.326, 6.052], [10.076, 6.903, 7.844], [3.274, 5.749, 11.894], [8.887, 8.981, 11.947], [9.13, 8.247, 5.965], [6.52, 6.773, 7.807], [8.006, 0.011, 5.897], [5.745, 7.726, 11.643], [5.602, 4.932, 5.986], [1.937, 6.441, 5.744], [1.209, 7.428, 9.804], [5.473, 0.71, 6.635], [6.595, 4.739, 14.415], [7.048, 4.171, 8.039], [6.342, 0.146, 14.781], [9.766, 10.467, 7.75], [8.906, 0.459, 10.218], [5.68, 8.136, 10.064], [4.155, 2.848, 9.62], [2.848, 1.974, 9.284], [5.382, 5.088, 9.589], [9.776, 6.718, 11.575], [3.003, 5.303, 5.206], [2.064, 6.485, 7.369], [9.012, 0.059, 11.761], [8.116, 5.223, 14.785], [1.84, 3.209, 8.993], [6.592, 4.406, 12.786], [3.913, 1.186, 6.479], [8.496, 7.592, 11.226], [6.818, 4.238, 9.662], [7.67, 0.58, 12.562], [3.192, 5.025, 13.354], [9.46, 9.825, 6.26], [7.988, 5.0, 10.431], [7.665, 1.368, 8.092], [1.809, 9.397, 6.002], [8.209, 7.844, 9.652], [6.841, 5.403, 6.984], [6.835, 9.361, 8.011], [7.16, 6.981, 11.916], [0.507, 3.412, 9.87], [6.793, 7.977, 8.866], [0.389, 10.054, 5.476], [3.007, 0.001, 5.769], [6.299, 10.431, 13.19], [3.948, 2.685, 5.76], [3.965, 4.418, 9.172], [1.074, 7.456, 8.205], [0.328, 6.162, 5.439], [9.141, 1.09, 8.766], [9.542, 6.713, 6.317], [4.039, 1.837, 14.685], [3.537, 4.511, 7.533], [5.898, 8.947, 12.7], [9.845, 3.253, 15.237], [0.287, 4.982, 9.999], [3.166, 1.264, 7.924], [1.465, 8.93, 7.564], [0.778, 2.846, 11.372], [4.425, 6.869, 11.971], [2.218, 7.992, 5.24], [0.047, 0.495, 12.204], [9.51, 4.509, 14.222], [8.254, 5.712, 6.204], [2.199, 0.949, 10.382], [6.946, 0.243, 7.141], [1.324, 1.371, 11.718], [9.812, 8.816, 23.356], [2.809, 2.319, 21.788], [8.058, 4.723, 23.783], [8.061, 0.908, 22.268], [9.807, 2.321, 21.785], [4.56, 0.908, 22.271], [0.982, 6.706, 16.2], [6.952, 1.438, 17.618], [2.809, 7.566, 21.771], [1.06, 9.96, 23.788], [9.167, 3.498, 18.325], [8.064, 9.965, 23.789], [9.811, 5.039, 21.969], [6.311, 8.817, 23.36], [6.309, 10.293, 21.979], [1.062, 6.154, 22.251], [6.098, 6.237, 17.586], [7.97, 1.16, 19.995], [4.557, 9.964, 23.794], [9.493, 9.291, 19.127], [9.816, 7.567, 21.769], [2.811, 3.572, 23.369], [6.31, 3.575, 23.364], [8.058, 2.279, 23.74], [2.581, 2.676, 19.77], [9.809, 3.573, 23.367], [9.812, 10.293, 21.973], [4.475, 6.476, 20.123], [6.033, 7.628, 16.288], [0.11, 3.229, 17.011], [4.562, 2.277, 23.745], [10.169, 1.132, 18.018], [6.319, 5.976, 19.469], [1.061, 0.908, 22.267], [9.825, 2.298, 19.693], [1.073, 6.253, 20.15], [1.06, 7.518, 23.727], [10.002, 7.366, 19.515], [1.061, 4.717, 23.785], [0.901, 10.014, 18.614], [0.87, 3.536, 19.851], [4.798, 2.857, 17.497], [6.31, 5.04, 21.963], [8.063, 7.524, 23.722], [6.306, 2.319, 21.784], [2.812, 5.037, 21.971], [2.657, 7.474, 19.681], [8.061, 6.157, 22.249], [3.48, 4.539, 16.149], [4.562, 4.721, 23.785], [8.219, 6.448, 20.028], [2.81, 8.815, 23.359], [9.11, 9.745, 16.434], [5.685, 1.653, 15.964], [1.056, 2.274, 23.742], [6.774, 8.931, 17.695], [1.299, 7.715, 17.996], [3.39, 4.351, 18.773], [6.312, 7.57, 21.77], [4.897, 0.648, 12.644], [6.317, 3.328, 15.158], [4.422, 1.526, 20.054], [4.588, 0.3, 17.157], [9.337, 7.304, 17.249], [4.564, 7.523, 23.722], [7.786, 7.939, 15.314], [6.178, 2.186, 19.417], [2.81, 10.291, 21.975], [2.273, 2.664, 17.471], [6.424, 4.061, 19.482], [4.561, 6.156, 22.25], [8.077, 10.312, 18.06], [1.214, 8.837, 20.183], [9.107, 8.252, 16.023], [2.463, 1.385, 12.9], [5.477, 5.916, 14.86], [1.743, 5.824, 13.767], [2.526, 6.61, 14.989], [10.333, 8.049, 15.141], [3.502, 3.691, 17.374], [0.729, 5.029, 17.136], [3.78, 5.545, 14.849], [3.681, 9.614, 17.312], [0.329, 5.488, 14.393], [1.705, 6.334, 12.084], [1.246, 1.023, 20.009], [8.01, 4.529, 11.903], [3.664, 9.045, 18.761], [2.224, 10.064, 17.044], [5.842, 3.34, 11.898], [3.956, 1.769, 13.178], [9.225, 4.119, 12.713], [4.175, 8.477, 16.379], [4.401, 2.978, 12.398]]}, "structure_after_r2SCAN": {"cell_angstrom": [10.5, 10.5, 29.0], "elements": "O O Si O Si O Si O O O O Si O Si O O Si O O O O O O Si O O O O Si O O O Si Si Si O O Si O O Si O Si O O Si Si O O Si O Si Si O Si Si O O O O O O O O O O O Si O O Si Si Hf O O Hf O Hf Hf O O O O O O Hf O Hf O O O O O Hf Hf O Hf Hf O O Hf Hf O O Hf Hf Hf O O Hf O Hf O O O O O O Hf Hf O O O Hf O Hf O O O O O O O O O O O O Hf O O O Hf Hf O P O O Be O O P O Be P O O O Be O O Be P O O O", "tags": "1110001100010010101011111100111101111010010011000101000010111001101101012222221122122222112122221221112112112121112222121212112111211111211211211111111111111111111111", "positions_angstrom": [[6.553, 2.946, 10.581], [3.044, 5.141, 10.352], [0.586, 6.34, 10.814], [10.055, 2.446, 9.002], [4.059, 4.326, 6.052], [10.076, 6.903, 7.844], [3.249, 5.747, 11.84], [8.876, 8.999, 11.965], [9.13, 8.247, 5.965], [6.52, 6.773, 7.807], [8.006, 0.011, 5.897], [5.724, 7.706, 11.616], [5.602, 4.932, 5.986], [1.937, 6.441, 5.744], [1.192, 7.459, 9.805], [5.473, 0.71, 6.635], [6.587, 4.722, 14.336], [7.048, 4.171, 8.039], [6.292, 0.125, 14.72], [9.766, 10.467, 7.75], [8.897, 0.435, 10.201], [5.661, 8.116, 10.042], [4.103, 2.847, 9.644], [2.801, 1.982, 9.263], [5.356, 5.072, 9.583], [9.757, 6.727, 11.578], [3.003, 5.303, 5.206], [2.064, 6.485, 7.369], [8.968, 0.077, 11.75], [8.124, 5.163, 14.703], [1.813, 3.228, 8.944], [6.566, 4.41, 12.712], [3.913, 1.186, 6.479], [8.48, 7.611, 11.241], [6.795, 4.239, 9.642], [7.592, 0.59, 12.497], [3.176, 4.981, 13.275], [9.46, 9.825, 6.26], [7.952, 5.032, 10.392], [7.665, 1.368, 8.092], [1.809, 9.397, 6.002], [8.201, 7.865, 9.668], [6.841, 5.403, 6.984], [6.835, 9.361, 8.011], [7.144, 6.988, 11.921], [0.494, 3.448, 9.839], [6.793, 7.977, 8.866], [0.389, 10.054, 5.476], [3.007, 0.001, 5.769], [6.237, 10.42, 13.129], [3.948, 2.685, 5.76], [3.942, 4.408, 9.159], [1.074, 7.456, 8.205], [0.328, 6.162, 5.439], [9.141, 1.09, 8.766], [9.542, 6.713, 6.317], [3.982, 1.832, 14.634], [3.537, 4.511, 7.533], [5.842, 8.936, 12.659], [9.834, 3.146, 15.067], [0.266, 5.016, 9.96], [3.166, 1.264, 7.924], [1.465, 8.93, 7.564], [0.795, 2.908, 11.346], [4.4, 6.858, 11.944], [2.218, 7.992, 5.24], [-0.019, 0.569, 12.208], [9.494, 4.433, 14.101], [8.254, 5.712, 6.204], [2.111, 0.959, 10.342], [6.946, 0.243, 7.141], [1.267, 1.407, 11.684], [9.73, 8.796, 23.187], [2.726, 2.299, 21.618], [7.975, 4.703, 23.614], [7.978, 0.889, 22.098], [9.724, 2.301, 21.615], [4.477, 0.889, 22.102], [0.91, 6.638, 16.05], [6.904, 1.403, 17.493], [2.726, 7.547, 21.602], [0.978, 9.941, 23.619], [9.143, 3.424, 18.135], [7.981, 9.945, 23.62], [9.728, 5.02, 21.799], [6.228, 8.798, 23.191], [6.226, 10.274, 21.809], [0.979, 6.135, 22.082], [5.974, 6.259, 17.465], [7.919, 1.134, 19.846], [4.474, 9.944, 23.624], [9.446, 9.269, 18.941], [9.733, 7.547, 21.599], [2.728, 3.552, 23.2], [6.227, 3.556, 23.195], [7.975, 2.259, 23.571], [2.514, 2.638, 19.607], [9.726, 3.553, 23.197], [9.729, 10.274, 21.803], [4.383, 6.461, 19.961], [5.941, 7.624, 16.141], [0.098, 3.138, 16.834], [4.479, 2.257, 23.575], [10.15, 1.084, 17.822], [6.235, 5.958, 19.33], [0.978, 0.888, 22.097], [9.773, 2.238, 19.514], [0.991, 6.222, 19.974], [0.978, 7.499, 23.557], [9.913, 7.351, 19.359], [0.978, 4.697, 23.615], [0.875, 9.954, 18.429], [0.81, 3.486, 19.74], [4.76, 2.836, 17.403], [6.228, 5.02, 21.794], [7.98, 7.505, 23.553], [6.223, 2.3, 21.615], [2.729, 5.017, 21.801], [2.566, 7.443, 19.516], [7.978, 6.138, 22.08], [3.472, 4.492, 16.014], [4.479, 4.702, 23.616], [8.135, 6.432, 19.871], [2.727, 8.796, 23.19], [9.053, 9.672, 16.262], [5.646, 1.645, 15.866], [0.973, 2.254, 23.572], [6.714, 8.918, 17.533], [1.22, 7.692, 17.819], [3.31, 4.332, 18.622], [6.23, 7.55, 21.601], [4.821, 0.617, 12.598], [6.297, 3.308, 15.062], [4.365, 1.504, 19.914], [4.482, 0.305, 17.02], [9.241, 7.244, 17.102], [4.481, 7.504, 23.553], [7.694, 7.886, 15.16], [6.12, 2.17, 19.276], [2.728, 10.272, 21.806], [2.244, 2.616, 17.311], [6.376, 4.045, 19.316], [4.478, 6.136, 22.08], [8.034, 10.278, 17.877], [1.112, 8.786, 20.024], [9.021, 8.175, 15.862], [2.416, 1.416, 12.853], [5.458, 5.891, 14.758], [1.731, 5.767, 13.679], [2.495, 6.568, 14.906], [10.229, 7.94, 14.968], [3.459, 3.653, 17.24], [0.699, 4.953, 16.976], [3.763, 5.503, 14.748], [3.559, 9.63, 17.107], [0.319, 5.399, 14.266], [1.689, 6.335, 12.051], [1.184, 0.978, 19.835], [7.976, 4.52, 11.834], [3.449, 9.091, 18.573], [2.113, 10.056, 16.767], [5.826, 3.319, 11.85], [3.91, 1.759, 13.127], [9.187, 4.057, 12.597], [4.098, 8.485, 16.22], [4.4, 2.96, 12.368]]}, "run_times": ["melt and quench of 2 cells with the learned potential PET-MAD, 64 runs (166 atoms): 2,256 to 5,092 s each on 4 vCPUs (AMD EPYC, Intel Xeon).", "r²SCAN relaxation, 126 runs (166 atoms): 120 to 810 s each on 16 vCPUs (AMD EPYC, Intel Xeon).", "HSE06 single point, 4 runs (166 atoms): 592 to 668 s each on 16 vCPUs (AMD EPYC, Intel Xeon)."]}